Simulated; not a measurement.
{"formula": "EuPdIn2", "space_group": "Cmcm", "property": "surface energy and work function", "of": {"face": "(0 0 1)", "termination": "In, with EuPd at 1.54 Å beneath it as cut"}, "method": {"name": "r²SCAN on a slab", "program": "dft", "known_error": "In our r²SCAN tests on four faces of Fe and Ni, work functions were 0.25 to 1.0 eV too low, and Fe's mean surface energy matched measurement; other magnets' are untested."}, "notes": ["The slab was started in the crystal's magnetic order, and no other was tried at the face.", "The surface stress is rough: in our test on one face of a metal, it went from 0.8 to 1.9 N/m with the mesh and the thickness.", "The moments are sizes, for each element's outermost atoms, however deep those lie. Each is within a sphere whose radius is about 0.4 of its atom's shortest bond, so a change in that bond at the face changes the value by that alone.", "The slab is bare and stoichiometric. A learned potential (PET-OMat) chose its cut and starting positions, from which r²SCAN relaxed it. A reconstruction may have been missed, and no other thickness was tried.", "The remaining notes are on the crystal's structure and ground state.", "r²SCAN puts Eu's filled 4f levels too high, which narrows the gap of a compound of divalent Eu or closes it, and its volume can be 5% too small.", "r²SCAN can choose the wrong magnetic order in a metal."], "caution": "The crystal's structure or ground state is in some doubt; see the notes after the results.", "values": {"surface_energy_J_per_m2": 1.08, "work_function_eV": 4.09, "tensile_surface_stress_averaged_over_directions_N_per_m": 0.8, "outer_atoms_move_out_from_slab_middle_A": {"In": -0.07}, "moment_within_spheres_of_topmost_atoms_μB": {"Eu": 6.82}, "their_moment_within_spheres_in_the_crystal_μB": {"Eu": 6.8}}, "structure": {"cell": {"a": 4.555, "b": 10.58, "c": 7.827}, "sites": [["Eu", "4c", 0, 0.0653, 0.25], ["Pd", "4c", 0, 0.7836, 0.25], ["In", "8f", 0, 0.3533, 0.053]], "relaxed_in": "r²SCAN", "starting_structure": "a calculated one from the Materials Project", "slab": {"atoms": 16, "thickness_A": 15.7, "surface_cell": {"a": 4.56, "b": 5.76, "gamma": 66.7}}}, "ground_state": {"method": "r²SCAN", "program": "dft", "energy_above_hull_meV_per_atom": 0, "magnetic_order": "ferromagnetic"}, "notes_on_the_results": {"notes": ["The cut breaks 16.6 Eu–In (3.40 Å), 12.4 In–In (3.21 to 3.26 Å) and 8.3 Pd–In (2.78 Å) bonds per nm², for the two new faces together.", "The remaining notes are on the crystal's structure and ground state.", "Learned potentials relaxed some other structures of this formula and put them higher, and DFT didn't calculate them, so one may still be lower."]}, "run_times": {"this_property": ["The learned potential PET-OMat, first guess at the structure, which DFT may not use (8 atoms): 13 s on 4 vCPUs (AMD EPYC).", "The learned potential PET-OMat, screening and relaxations of candidate slabs, 3 runs (at most 96 atoms): from 42 s (1 face) to 3.0 min (13 faces) on 16 vCPUs (AMD EPYC), summing to 4.5 min.", "r²SCAN relaxation in a fixed cell, 3 runs (spin-polarised, cell with vacuum, 4 steps): from 39 s (16 atoms, 40 k-points) to 2.0 min (24 atoms, 32 k-points) on 16 vCPUs (AMD EPYC), summing to 3.6 min.", "r²SCAN single point, 6 runs (spin-polarised): from 27 s (8 atoms, 1,296 k-points) to 2.1 min (24 atoms, 72 k-points, cell with vacuum) on 16 vCPUs (AMD EPYC), summing to 6.2 min.", "Together these used 3.8 vCPU-hours.", "These runs were for 3 cuts of its faces together."]}}